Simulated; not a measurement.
{"formula": "Mg2ZnO3", "space_group": "Cmc2_1", "property": "electric field gradients and quadrupole couplings", "method": {"name": "r²SCAN", "program": "dft", "known_error": "In our tests on 74 crystals, 83 quadrupole couplings of various elements lay typically 10% from the measured ones, and within 25% four times in five, though small ones can be far off."}, "notes": ["The gradients are for atoms at rest. Vzz is the tensor's principal value of largest size. A coupling is the size of eQVzz/h, for the isotope's tabulated quadrupole moment Q (Stone, IAEA, INDC(NDS)-0833, 2021). A site's number counts its element's sites in the structure's order.", "The remaining notes are on the crystal's structure and ground state.", "The gap in r²SCAN is typically 20 to 30% too narrow, by our tests."], "caution": "Some of these results are doubtful; see the notes after them.", "structure": {"cell": {"a": 9.781, "b": 5.645, "c": 5.131}, "sites": [["Mg", "8b", 0.1663, 0.168, 0], ["Zn", "4a", 0, 0.3324, 0.4979], ["O", "4a", 0, 0.3329, 0.8865], ["O", "8b", 0.1677, 0.1648, 0.3856]], "relaxed_in": "r²SCAN", "starting_structure": "a calculated one from the Alexandria database"}, "values": {"sites": {"Mg": {"Vzz_1e21_V_per_m2": 0.41, "asymmetry": 0.15, "isotope": "25Mg", "quadrupole_coupling_size_MHz": 1.98, "highest_NQR_line_MHz": 0.592}, "Zn": {"Vzz_1e21_V_per_m2": 1.19, "asymmetry": 0.05, "Vzz_axis": "along c (towards a neighbouring O)", "isotope": "67Zn", "quadrupole_coupling_size_MHz": 3.5, "highest_NQR_line_MHz": 1.05}, "O1": {"Vzz_1e21_V_per_m2": -3.41, "asymmetry": 0.81, "isotope": "17O", "quadrupole_coupling_size_MHz": 2.11, "highest_NQR_line_MHz": 0.577}, "O2": {"Vzz_1e21_V_per_m2": 3.53, "asymmetry": 0.02, "isotope": "17O", "quadrupole_coupling_size_MHz": 2.19, "highest_NQR_line_MHz": 0.656}}}, "ground_state": {"method": "r²SCAN", "program": "dft", "energy_above_hull_meV_per_atom": 72, "magnetic_order": "none"}, "notes_on_the_results": {"notes": ["Among the atoms of Zn, Vzz lies along 2 different directions.", "Where the asymmetry is near 1, Vzz's sign and axis say little.", "The remaining notes are on the crystal's structure and ground state.", "Another structure of this formula, one from the Materials Project in space group P-3m1, lies 38 meV per atom below the crystal."]}, "run_times": {"this_property": ["r²SCAN single point with electric field gradients (12 atoms, 256 k-points): 15 s on 4 vCPUs (AMD EPYC)."]}}